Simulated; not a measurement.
{"conductor": "Os (hcp)", "space_group": "P6_3/mmc (194)", "shape": "a free-standing (0001) film", "atoms_in_the_bare_cut's_repeat": "Os3", "cover_on_the_upper_face": "Cl", "nominal_thickness_nm_at_r²SCAN's_lattice": 0.65, "series": ["The (0001) films of Os (hcp), with Cl on the upper face", "Covers on the 0.65 nm (0001) film of Os (hcp)"], "about": "The ballistic conductance counts the channels that are open along the current, with the atoms at rest. It's the most that this perfect periodic structure could pass, with ideal contacts, and isn't a resistivity: a real line conducts far less once it's longer than a mean free path, and roughness can scatter its surface's states most.", "method": "Plane-wave PAW DFT in VASP, in r²SCAN, PBEsol, RPBE and PBEsol+SOC, at 450 eV, with the datasets Cl and Os, about 13 Å of vacuum and no dipole correction. The structure is r²SCAN's, and in PBEsol and RPBE it's scaled evenly to that method's own bulk volume, without being relaxed again. PBEsol+SOC adds spin–orbit coupling to PBEsol's converged potential, without further self-consistency. The self-consistent run, which gives the work function, has a Gaussian smearing of 0.06 eV, and k-points that span 60 Å or more. In its fixed potential we took the bands and their slopes at 1218 k-points in r²SCAN, on a mesh that is 3 times as fine near the Fermi level. Our own script then continued each level linearly across its cell of that mesh, found the chemical potential at 300 K, and averaged the number of open channels over the electrons' energies. The bulk's values are calculated likewise, along the same direction. The nominal thickness is that of a layer that holds the conductor's atoms at the bulk's mean volume for an atom. The adsorption energy is over the bare film and half of a molecule of Cl2, at 0 K and with no zero-point energy, so a negative one binds. 1 fΩ m² is 10⁻¹⁵ Ω m², and one quantum is 77.5 µS.", "structure_found_by": "It's a flat cut through the crystal. It keeps r²SCAN's bulk lattice along its plane, in the shortest repeat. PBEsol relaxed all its atoms, both as cut and from a shaken start with no symmetry. The shaken one ended no lower, to within 4 meV, so r²SCAN then relaxed the other. Longer repeats and other packings weren't searched, so it needn't be the lowest form, and a real film might reconstruct or break up. One Cl atom in each 2 of those repeats was then set on the upper face at 6 places in turn, and the whole film was shaken and relaxed in PBEsol. Those ended up to 0.00 eV apart, and r²SCAN relaxed the lowest, in any symmetry that it nearly had and that cost it no energy. Other coverages, other orders and starts beneath the face weren't tried. The cover has one atom in every 2 repeats of the bare film, or 7.7 per nm². It's perfectly ordered, so it changes the bands but scatters nothing. Its atoms lie 2.7 Å apart, in rows that are 4.7 Å apart and run at 60° to [11-20] and 30° to [1-100]. r²SCAN's relaxation has 0.1 eV of smearing, and k-points that span 40 Å or more. With those it also tried a start with parallel moments and one with mixed signs. No moment of 0.1 μB stayed that lowers the cell by 3 meV, so the final runs start with no spin.", "tests": "Our sums gave free electrons' exact conductance within 1% in one, two and three dimensions, but they can miscount at a node or a small gap, usually upwards, unless the mesh there is very fine. Several metals' bulk conductances are within about 1% of those that a second code, our DFT code, gave by another method, and CoSi's and CuAl2's within 3%. A finer mesh moved most tested bulks' by at most about 1%. In seven films, of Cu, Ru, Mo, NiAl, MoP, CoSi and NbAs, a cutoff of 600 eV, 5 Å more vacuum, denser k-points or a finer mesh for the bands moved r²SCAN's conductance by at most 1.1%, its excess energy by 0.4% and its work function by 0.03 eV (0.7%). ", "lab_check": "The conductance hasn't been checked against measurements. The work functions missed our check, on 24 clean faces of ten elements, in films of 1.5 nm or more, against Derry, Kern and Worth's recommended values (as arXiv:1902.07811 quotes them). On average r²SCAN's were 0.28 eV (5.9%) off, PBEsol's 0.20 eV (4.2%) and RPBE's 0.41 eV (8.7%), mostly too low, where our mark was 5%. Their changes between faces were 38 to 43% off, against a mark of 35%, though about 89% had the right sign.", "results": {"r²SCAN": {"ballistic_conductance_along": {"[11-20]": {"in_quanta_of_2e2_over_h_per_nm_of_width": 9.25, "per_area_of_the_cross_section_per_fOhm_m2": 1.11, "the_bulk's_per_fOhm_m2": 1.17, "over_the_bulk's": 0.942, "over_the_bare_film's": 0.749, "quanta_with_the_chemical_potential_shifted_by_eV": {"-0.2": 9.3, "-0.1": 9.01, "+0.1": 9.27, "+0.2": 9.53}, "conductivity_over_the_bulk's_if_all_states_had_one_lifetime": 0.756}, "[1-100]": {"in_quanta_of_2e2_over_h_per_nm_of_width": 10.1, "per_area_of_the_cross_section_per_fOhm_m2": 1.2, "the_bulk's_per_fOhm_m2": 1.12, "over_the_bulk's": 1.07, "over_the_bare_film's": 0.829, "quanta_with_the_chemical_potential_shifted_by_eV": {"-0.2": 10.6, "-0.1": 10.2, "+0.1": 9.95, "+0.2": 10.0}, "conductivity_over_the_bulk's_if_all_states_had_one_lifetime": 0.91}}, "density_of_states_at_the_chemical_potential_per_eV_and_atom_of_the_conductor": 0.613, "the_bulk's_density_of_states": 0.577, "mean_of_the_two_faces'_work_functions_eV": 5.39, "adsorption_energy_eV_per_atom": -1.55}, "PBEsol": {"lengths_scaled_by": 0.9967, "ballistic_conductance_along": {"[11-20]": {"in_quanta_of_2e2_over_h_per_nm_of_width": 9.52, "per_area_of_the_cross_section_per_fOhm_m2": 1.14, "the_bulk's_per_fOhm_m2": 1.19, "over_the_bulk's": 0.961, "over_the_bare_film's": 0.758, "quanta_with_the_chemical_potential_shifted_by_eV": {"-0.2": 9.54, "-0.1": 9.32, "+0.1": 9.38, "+0.2": 9.6}, "conductivity_over_the_bulk's_if_all_states_had_one_lifetime": 0.747}, "[1-100]": {"in_quanta_of_2e2_over_h_per_nm_of_width": 10.4, "per_area_of_the_cross_section_per_fOhm_m2": 1.25, "the_bulk's_per_fOhm_m2": 1.14, "over_the_bulk's": 1.1, "over_the_bare_film's": 0.848, "quanta_with_the_chemical_potential_shifted_by_eV": {"-0.2": 10.9, "-0.1": 10.6, "+0.1": 10.1, "+0.2": 10.1}, "conductivity_over_the_bulk's_if_all_states_had_one_lifetime": 0.908}}, "density_of_states_at_the_chemical_potential_per_eV_and_atom_of_the_conductor": 0.68, "the_bulk's_density_of_states": 0.59, "mean_of_the_two_faces'_work_functions_eV": 5.34, "adsorption_energy_eV_per_atom": -1.63}, "RPBE": {"lengths_scaled_by": 1.0085, "ballistic_conductance_along": {"[11-20]": {"in_quanta_of_2e2_over_h_per_nm_of_width": 9.39, "per_area_of_the_cross_section_per_fOhm_m2": 1.11, "the_bulk's_per_fOhm_m2": 1.17, "over_the_bulk's": 0.952, "over_the_bare_film's": 0.757, "quanta_with_the_chemical_potential_shifted_by_eV": {"-0.2": 9.45, "-0.1": 9.13, "+0.1": 9.36, "+0.2": 9.58}, "conductivity_over_the_bulk's_if_all_states_had_one_lifetime": 0.753}, "[1-100]": {"in_quanta_of_2e2_over_h_per_nm_of_width": 10.2, "per_area_of_the_cross_section_per_fOhm_m2": 1.21, "the_bulk's_per_fOhm_m2": 1.12, "over_the_bulk's": 1.08, "over_the_bare_film's": 0.837, "quanta_with_the_chemical_potential_shifted_by_eV": {"-0.2": 10.7, "-0.1": 10.3, "+0.1": 9.98, "+0.2": 10.0}, "conductivity_over_the_bulk's_if_all_states_had_one_lifetime": 0.902}}, "density_of_states_at_the_chemical_potential_per_eV_and_atom_of_the_conductor": 0.68, "the_bulk's_density_of_states": 0.629, "mean_of_the_two_faces'_work_functions_eV": 5.19, "adsorption_energy_eV_per_atom": -1.11}, "PBEsol+SOC": {"lengths_scaled_by": 0.9967, "ballistic_conductance_along": {"[11-20]": {"in_quanta_of_2e2_over_h_per_nm_of_width": 8.52, "per_area_of_the_cross_section_per_fOhm_m2": 1.02, "the_bulk's_per_fOhm_m2": 1.13, "over_the_bulk's": 0.906, "over_the_bare_film's": 0.702, "quanta_with_the_chemical_potential_shifted_by_eV": {"-0.2": 8.93, "-0.1": 8.47, "+0.1": 8.93, "+0.2": 9.18}, "conductivity_over_the_bulk's_if_all_states_had_one_lifetime": 0.697}, "[1-100]": {"in_quanta_of_2e2_over_h_per_nm_of_width": 9.76, "per_area_of_the_cross_section_per_fOhm_m2": 1.17, "the_bulk's_per_fOhm_m2": 1.09, "over_the_bulk's": 1.07, "over_the_bare_film's": 0.805, "quanta_with_the_chemical_potential_shifted_by_eV": {"-0.2": 10.5, "-0.1": 10.0, "+0.1": 9.85, "+0.2": 9.87}, "conductivity_over_the_bulk's_if_all_states_had_one_lifetime": 0.891}}, "density_of_states_at_the_chemical_potential_per_eV_and_atom_of_the_conductor": 0.657, "the_bulk's_density_of_states": 0.603}}, "agreement_on_the_conductance_per_area": {"[11-20]": {"range_across_methods_as_percent_of_their_mean": 11, "it_is": "below the bulk's in every method"}, "[1-100]": {"range_across_methods_as_percent_of_their_mean": 7, "it_is": "above the bulk's in every method"}}, "inside_the_film": {"about": "In r²SCAN. The shares of the conductance along [11-20] weigh each state by its projections on the atoms' spheres, which favour d orbitals.", "layers": 3, "spacings_of_the_top_layers_in_the_bulk_and_here_A": [[2.16, 2.064], [2.16, 2.091]], "the_cover": {"atoms_per_nm2": 7.7, "height_over_the_conductor's_highest_atom_A": 2.08, "bonds_within_1.25_times_its_shortest_A": {"Os": [2.39, 2.73, 2.73]}, "percent_of_the_conductance": 4.3}, "percent_of_the_conductance_by_layer_from_the_top": [["Os2", 36.1], ["Os2", 17.3], ["Os2", 42.3]]}, "structure_in_r²SCAN": {"repeat_A": [[4.1108, 2.3734, 0.0], [-1.3703, 2.3734, 0.0]], "currents'_directions": {"[11-20]": [1.0, 0.0, 0.0], "[1-100]": [0.0, -1.0, 0.0]}, "atoms_A": [["Os", 1.533, 0.89, 7.582], ["Os", 2.899, 1.679, 9.685], ["Os", 1.487, 0.864, 11.735], ["Os", 2.908, 3.266, 7.578], ["Os", 4.276, 4.056, 9.656], ["Os", 2.908, 3.267, 11.735], ["Cl", 0.463, 0.272, 13.81]]}, "notes_on_the_results": {"doubts": ["Cl atoms this close in their rows probably repel one another, so they bind more weakly than in a sparser cover, and their overlap may be much of the change in conductance."]}, "run_times": ["r²SCAN relaxation of a bulk crystal, in VASP, 2 runs (2 atoms): 18 to 80 s each on 16 vCPUs (AMD EPYC, Intel Xeon).", "r²SCAN bands of a bulk crystal, in VASP (2 atoms): 145 s on 16 vCPUs (AMD EPYC).", "PBEsol relaxation of a bulk crystal, in VASP, 2 runs (2 atoms): 9 to 31 s each on 16 vCPUs (AMD EPYC, Intel Xeon).", "PBEsol bands of a bulk crystal, in VASP (2 atoms): 44 s on 16 vCPUs (Intel Xeon).", "RPBE relaxation of a bulk crystal, in VASP, 2 runs (2 atoms): 13 to 30 s each on 16 vCPUs (AMD EPYC, Intel Xeon).", "RPBE bands of a bulk crystal, in VASP (2 atoms): 77 s on 16 vCPUs (AMD EPYC).", "PBEsol bands with spin–orbit coupling of a bulk crystal, in VASP (2 atoms): 180 s on 16 vCPUs (Intel Xeon).", "PBEsol relaxation of a film, in VASP, 9 runs (3 to 7 atoms): 19 to 661 s each on 16 vCPUs (AMD EPYC, Intel Xeon).", "r²SCAN relaxation of a film, in VASP, 2 runs (3 to 7 atoms): 48 to 1,170 s each on 16 vCPUs (AMD EPYC, Intel Xeon).", "r²SCAN single point of a film, in VASP, 5 runs (3 to 7 atoms): 74 to 345 s each on 16 vCPUs (AMD EPYC).", "r²SCAN bands of a film, in VASP, 2 runs (3 to 7 atoms): 449 to 1,678 s each on 16 vCPUs (AMD EPYC).", "r²SCAN single point of a bulk crystal, in VASP (2 atoms): 44 s on 16 vCPUs (Intel Xeon).", "PBEsol bands of a film, in VASP, 2 runs (3 to 7 atoms): 285 to 1,609 s each on 16 vCPUs (AMD EPYC).", "PBEsol single point of a bulk crystal, in VASP (2 atoms): 14 s on 16 vCPUs (Intel Xeon).", "RPBE bands of a film, in VASP, 2 runs (3 to 7 atoms): 217 to 852 s each on 16 vCPUs (AMD EPYC).", "RPBE single point of a bulk crystal, in VASP (2 atoms): 15 s on 16 vCPUs (AMD EPYC).", "PBEsol bands with spin–orbit coupling of a film, in VASP, 2 runs (3 to 7 atoms): 1,417 to 9,397 s each on 16 vCPUs (AMD EPYC, Intel Xeon).", "PBEsol relaxation of a film, in VASP, which ended unfinished, 3 runs (7 atoms): 912 to 1,062 s each on 16 vCPUs (Intel Xeon).", "r²SCAN relaxation of a molecule, in VASP, 2 runs (2 atoms): 20 to 36 s each on 16 vCPUs (Intel Xeon).", "r²SCAN single point of a molecule, in VASP (2 atoms): 18 s on 16 vCPUs (AMD EPYC).", "PBEsol single point of a film, in VASP (3 atoms): 41 s on 16 vCPUs (Intel Xeon).", "PBEsol relaxation of a molecule, in VASP, 2 runs (2 atoms): 10 to 11 s each on 16 vCPUs (Intel Xeon).", "PBEsol single point of a molecule, in VASP (2 atoms): 6 s on 16 vCPUs (Intel Xeon).", "RPBE single point of a film, in VASP (3 atoms): 32 s on 16 vCPUs (Intel Xeon).", "RPBE relaxation of a molecule, in VASP, 2 runs (2 atoms): 8 to 14 s each on 16 vCPUs (AMD EPYC).", "RPBE single point of a molecule, in VASP (2 atoms): 9 s on 16 vCPUs (AMD EPYC)."]}